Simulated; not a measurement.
{"formula": "BaLaSe2", "space_group": "P6_3/mmc", "property": "relaxed structure and formation energy", "method": {"name": "r²SCAN+rVV10", "program": "dft"}, "notes": ["A learned potential took the relaxation's first steps, and DFT finished it. No distortion of lower symmetry was looked for, except any that an order of spins or orbitals brings, so the crystal may be unstable against one.", "The hull is built from a list of measured and predicted phases of these elements, in the same method. Most of those were relaxed by a learned potential and then loosely by DFT, which in a few left the potential's cell as it was.", "The states at the Fermi level are averaged over about 0.1 eV.", "The formation energy is relative to bcc Ba, double hcp La and trigonal Se."], "caution": "Some of these results are doubtful; see the notes after them.", "values": {"formation_energy_eV_per_atom": -2.284, "energy_above_hull_meV_per_atom": 50, "cohesive_energy_eV_per_atom": 5.25, "band_gap_eV": 0.0, "states_at_fermi_level_per_eV_per_atom": 0.5, "unenhanced_sommerfeld_coefficient_mJ_per_K2_per_mol_of_atoms": 1.18, "density_g_per_cm3": 5.74, "volume_Å3_per_atom": 31.43, "magnetic_order": "none", "dimensions_of_bonding": 3, "is_polar": false, "nearest_neighbours_Å": {"La–Se": 3.06, "Ba–Se": 3.26}, "neighbours": {"Ba": "6 Se at 3.26 Å [BaSe₆ trigonal prism]", "La": "6 Se at 3.06 Å [LaSe₆ octahedron]", "Se": "3 La at 3.06 Å and 3 Ba at 3.26 Å"}, "lowest_mixture_of_other_formulas": [{"formula": "BaSe", "space_group": "Fm-3m", "share_of_atoms": 0.5, "formation_energy_eV_per_atom": -2.395, "structure_is_from": "the Materials Project"}, {"formula": "LaSe", "space_group": "Fm-3m", "share_of_atoms": 0.5, "formation_energy_eV_per_atom": -2.274, "structure_is_from": "the Materials Project"}], "energy_above_that_mixture_meV_per_atom": 50}, "structure": {"cell": {"a": 4.387, "c": 15.082}, "sites": [["Ba", "2c", "1/3", "2/3", 0.25], ["La", "2a", 0, 0, 0], ["Se", "4f", "1/3", "2/3", 0.6134]], "relaxed_in": "r²SCAN+rVV10", "before_relaxation": {"source": "a calculated one from the Alexandria database", "space_group": "P6_3/mmc", "cell": {"a": 4.426, "c": 15.154}, "sites": [["Ba", "2c", "1/3", "2/3", 0.25], ["La", "2a", 0, 0, 0], ["Se", "4f", "1/3", "2/3", 0.612]]}}, "notes_on_the_results": {"notes": ["Through its 6 Se, Ba shares edges with 6 Ba and 6 La, and corners with 6 La. Through its 6 Se, La shares edges with 6 Ba and 6 La, and corners with 6 Ba.", "Another structure of this formula, one from Alexandria in space group R-3m, lies 22 meV per atom below the crystal. That structure has a formation energy of −2.307 eV per atom and 31.5 Å³ per atom, and is listed with 4 atoms in its primitive cell. On its own mesh of k-points, that structure's gap is zero in r²SCAN+rVV10.", "No lower state came from starting with parallel or opposed spins."], "on_the_method": {"known_error": "On compounds with a large volume per atom in our tests, it missed measured formation enthalpies by 0.06 eV per atom and volumes by 1.7% on average. Its competing phases and elements may have used any of our builds. Put on one zero, their energies agreed within 0.13 meV per atom in nine of ten, but about one magnetic run in fifty ended in another state."}}, "run_times": {"relaxation_and_ground_state": ["The learned potential PET-MAD, first guess at the structure, which DFT may not use (8 atoms): 10 s on 4 vCPUs (AMD EPYC).", "r²SCAN+rVV10 single point, 8 runs (8 atoms): from 9 s (192 k-points, light settings) to 34 s (192 k-points, spin-polarised, light settings) on 4 vCPUs (Intel Xeon), summing to 2.7 min.", "r²SCAN+rVV10 single point, 3 runs (16 atoms, spin-polarised, light settings): from 14 s (96 k-points) to 16 s (128 k-points) on 16 vCPUs (Intel Xeon), summing to 45 s.", "r²SCAN+rVV10 relaxation (8 atoms, 243 k-points, 4 steps): 4 s on 16 vCPUs (AMD EPYC).", "r²SCAN+rVV10 single point with band energies (8 atoms, 243 k-points, bands at 101 k-points): 11 s on 16 vCPUs (Intel Xeon).", "Together these used 28 vCPU-minutes."]}}